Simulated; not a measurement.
{"formula": "AlSiS", "space_group": "R-3m", "property": "phonon spectrum", "method": {"name": "harmonic phonons by finite displacements in r²SCAN+rVV10", "program": "The DFT code for the forces and phonopy 4.13 for the interpolation, with our own scripts for the force constants and sums", "known_error": "In our tests of r²SCAN on insulators without moments, the highest optical frequency at Γ, without any longitudinal shift, was typically 1.3% from the measured one (91 crystals) and the entropy at 298 K 1.2% (62), with nine in ten within about 6 and 4%, but one soft polar mode was 30% too low."}, "notes": ["The force constants are from frozen waves at 8 distinct wavevectors, on a superlattice that is at least 14 Å across.", "The LO–TO splitting is from Born charges and ε∞ found by perturbation theory with r²SCAN.", "The sums over the modes are given whether or not the crystal survives to each temperature, and leave out anharmonicity and thermal expansion.", "An instability between the calculated wavevectors could be missed, as could a weak one to a uniform strain.", "The Debye temperature is that of a Debye spectrum with the same mean frequency, and can lie far from the usual one, which rests on the sound waves.", "The dispersion's lines are in the reciprocal axes of the conventional cell, and run from Γ up to the wave that doubles the primitive cell. A point with * is interpolated, which is least sure for the lowest branches, and can make a real mode imaginary. At ζ = 0 the longitudinal modes have their shift for that direction.", "Wavevectors q are in the reciprocal axes of the conventional cell."], "caution": "The crystal's structure or ground state is in some doubt; see the notes after the results.", "structure": {"cell": {"a": 3.698, "c": 32.563}, "sites": [["Al", "6c", 0, 0, 0.2544], ["Si", "6c", 0, 0, 0.1799], ["S", "6c", 0, 0, 0.3828]], "relaxed_in": "r²SCAN+rVV10", "starting_structure": "a calculated one from the Alexandria database"}, "values": {"has_imaginary_modes": false, "highest_frequency_cm-1": 525, "optical_frequencies_at_gamma_cm-1": [78, 78, 105, 105, 158, 261, 356, 356, 357, 357, 390, 454, 522, 525, 525], "frequencies_at_zone_boundary_cm-1": {"q = (0, 0, 3/2)": [26, 26, 47, 71, 71, 106, 106, 145, 270, 356, 356, 356, 356, 390, 477, 523, 525, 525], "q = (1/2, 0, 1/2)": [101, 107, 139, 151, 158, 172, 198, 304, 307, 335, 338, 383, 391, 403, 441, 486, 501, 508], "q = (0, 1/2, 1)": [104, 106, 142, 154, 156, 172, 195, 305, 307, 335, 338, 378, 395, 407, 435, 485, 501, 508]}, "dispersion_cm-1": {"(ζ, 0, 0)": {"ζ = 0": [0, 0, 0, 78, 78, 105, 105, 158, 261, 356, 357, 357, 390, 408, 454, 522, 525, 525], "ζ = 3/8*": [101, 107, 138, 147, 153, 164, 201, 275, 293, 337, 340, 372, 395, 407, 440, 490, 506, 508], "ζ = 3/4": [85, 95, 120, 123, 142, 165, 182, 231, 258, 344, 345, 346, 403, 412, 440, 502, 509, 517], "ζ = 9/8*": [50, 55, 88, 92, 119, 123, 138, 167, 260, 351, 353, 363, 380, 399, 457, 515, 519, 524], "ζ = 3/2": [104, 106, 142, 154, 156, 172, 195, 305, 307, 335, 338, 378, 395, 407, 435, 485, 501, 508]}, "(ζ, ζ, 0)": {"ζ = 0": [0, 0, 0, 78, 78, 105, 105, 158, 261, 356, 357, 357, 390, 408, 454, 522, 525, 525], "ζ = 1/6*": [91, 120, 128, 149, 161, 174, 182, 234, 263, 338, 347, 354, 405, 417, 423, 499, 506, 512], "ζ = 1/4": [123, 127, 139, 179, 196, 199, 205, 272, 286, 344, 346, 365, 385, 396, 414, 484, 488, 514], "ζ = 1/3*": [139, 140, 144, 168, 214, 216, 219, 287, 287, 347, 352, 374, 378, 386, 386, 478, 478, 518], "ζ = 1/2": [104, 106, 142, 154, 156, 172, 195, 305, 307, 335, 338, 378, 395, 407, 435, 485, 501, 508]}, "(0, 0, ζ)": {"ζ = 0": [0, 0, 0, 78, 78, 105, 105, 158, 266, 356, 356, 357, 357, 390, 477, 522, 525, 525], "ζ = 3/8*": [9, 9, 17, 77, 77, 105, 105, 156, 267, 356, 356, 357, 357, 390, 477, 522, 525, 525], "ζ = 3/4*": [18, 18, 32, 74, 74, 105, 105, 152, 268, 356, 356, 357, 357, 390, 477, 522, 525, 525], "ζ = 9/8*": [24, 24, 43, 72, 72, 106, 106, 147, 270, 356, 356, 356, 356, 390, 477, 523, 525, 525], "ζ = 3/2": [26, 26, 47, 71, 71, 106, 106, 145, 270, 356, 356, 356, 356, 390, 477, 523, 525, 525]}}, "density_of_states": {"bin_width_cm-1": 40, "percent_of_modes": [0, 2, 9, 13, 13, 3, 4, 5, 13, 10, 9, 2, 15, 1]}, "mean_frequency_cm-1": 296, "mean_frequency_by_element_cm-1": {"Al": 296, "Si": 344, "S": 246}, "debye_temperature_of_the_mean_frequency_K": 567, "widest_gap_cm-1": 27, "branch_groups": [{"branches": 9, "range_cm-1": [0, 308], "kinetic_energy_percent": {"S": 44, "Si": 29, "Al": 27}}, {"branches": 9, "range_cm-1": [335, 525], "kinetic_energy_percent": {"Al": 40, "Si": 38, "S": 23}}], "zero_point_energy_meV_per_atom": 55.0, "vibrational_free_energy_meV_per_atom": {"50 K": 55, "100 K": 53, "200 K": 43, "298 K": 24, "600 K": -71, "1000 K": -255}, "vibrational_entropy_J_per_K_mol_atoms": {"50 K": 1.3, "100 K": 5.4, "200 K": 14.4, "298 K": 22.0, "600 K": 37.7, "1000 K": 50.0}, "isochoric_heat_capacity_J_per_K_mol_atoms": {"50 K": 3.2, "100 K": 9.0, "200 K": 17.1, "298 K": 20.6, "600 K": 23.7, "1000 K": 24.5}, "isochoric_specific_heat_at_298_K_J_per_g_K": 0.711, "mean_on_site_force_constant_N_per_m": {"Al": 166, "Si": 240, "S": 136}, "rms_displacement_along_one_axis_at_298_K_Å": {"Al": 0.097, "Si": 0.093, "S": 0.096}, "rms_displacement_along_one_axis_at_0_K_Å": {"Al": 0.054, "Si": 0.051, "S": 0.052}, "rms_displacement_by_axis_at_298_K_Å": {"Al": {"c": 0.104, "perpendicular to c": 0.093}, "Si": {"c": 0.101, "perpendicular to c": 0.088}, "S": {"c": 0.109, "perpendicular to c": 0.089}}}, "ground_state": {"method": "r²SCAN+rVV10", "program": "dft", "energy_above_hull_meV_per_atom": 24, "magnetic_order": "none"}, "notes_on_the_results": {"notes": ["The optical frequencies at Γ are without the shift of the longitudinal modes, which takes none above the highest.", "The zone's boundary is listed only where a wave doubles the cell. The softest mode there has 36% of its kinetic energy on Si, 34% on S and 30% on Al, and moves the atoms mostly perpendicular to c.", "The remaining notes are on the crystal's structure and ground state.", "At its size, the gap in r²SCAN+rVV10 is typically 20 to 40% too narrow, by our tests, and can be under half the real one."]}, "run_times": {"this_property": ["r²SCAN+rVV10 single point (6 atoms, 512 k-points): 11 s on 4 vCPUs (AMD EPYC).", "r²SCAN+rVV10 single point, 43 runs: from 7 s (6 atoms, 512 k-points) to 36 s (24 atoms, 128 k-points) on 16 vCPUs, summing to 14 min.", "r²SCAN DFPT permittivity and Born charges with their ground state (6 atoms, 128 k-points, 864-point k-mesh for the density and further k-points of its own for the field's response): 69 s on 4 vCPUs (AMD EPYC).", "phonopy, phonon spectrum and thermal properties from given force constants (6 atoms): 2 s on 4 vCPUs (AMD EPYC).", "phonopy, phonon density of states from given force constants (6 atoms): 2 s on 4 vCPUs (AMD EPYC).", "phonopy, phonon dispersion from given force constants (6 atoms): 1 s on 4 vCPUs (AMD EPYC).", "Together these used 3.9 vCPU-hours."]}}